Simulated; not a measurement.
{"formula": "K2Cu2TiTe4", "space_group": "C222", "property": "band gap", "method": {"name": "HSE06, without phonons or spin–orbit coupling, but for the values that name the coupling", "program": "dft", "known_error": "In our tests on nine compounds of Cu with an early transition metal, HSE06 was usually too wide, by 0.3 eV on average, and in two such oxides of Ag it was within 0.25."}, "notes": ["The change that spin–orbit coupling makes to the gap is from HSE06 made self-consistent with it.", "Coordinates of k are in the reciprocal axes of the conventional cell."], "structure": {"cell": {"a": 6.034, "b": 14.208, "c": 6.029}, "sites": [["K", "4k", 0.25, 0.25, 0.2474], ["Cu", "2a", 0, 0, 0], ["Cu", "2c", 0.5, 0, 0.5], ["Ti", "2b", 0, 0.5, 0], ["Te", "8l", 0.2516, 0.395, 0.7485]], "relaxed_in": "r²SCAN+rVV10", "starting_structure": "a guess, made by putting other elements into another crystal's structure, and relaxing or resizing it with learned potentials"}, "values": {"band_gap_eV": 1.35, "gap_type": "indirect", "valence_top_at": "zone-boundary point k = (0, 0, 0.5)", "conduction_bottom_at": "zone-boundary point k = (0, 1, 0)", "least_direct_gap_eV": 1.6, "least_direct_gap_at": "zone-boundary point k = (0, 0, 0.5)", "band_gap_with_spin_orbit_eV": 1.35, "least_direct_gap_with_spin_orbit_eV": 1.59}, "ground_state": {"method": "r²SCAN+rVV10", "program": "dft", "energy_above_hull_meV_per_atom": 0, "band_gap_eV": 0.94, "band_gap_with_spin_orbit_eV": 0.93, "magnetic_order": "none"}, "run_times": {"this_property": ["HSE06 single point with band energies, 2 runs (9 atoms): 32 s (3×3×3 k-mesh, bands at 2 k-points) and 69 s (75 k-points, bands at 6 k-points) on 16 vCPUs (Intel Xeon).", "HSE06+SOC single point with band energies (9 atoms, 3×3×3 k-mesh, bands at 2 k-points): 8.4 min on 16 vCPUs (Intel Xeon).", "Together these used 2.7 vCPU-hours."]}}